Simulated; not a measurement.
{"formula": "Ni3(PO4)2·8H2O", "space_group": "C2/m", "property": "relaxed structure and formation energy", "method": {"name": "r²SCAN+U+rVV10 (U = 2.4 eV on Ni)", "program": "dft", "known_error": "On oxides and halides with a U in our tests, it missed measured formation enthalpies by 0.03 eV per atom and volumes by 2% on average. Its competing phases and elements may have used any of our builds. Put on one zero, their energies agreed within 0.13 meV per atom in nine of ten, but about one magnetic run in fifty ended in another state."}, "notes": ["The hull is built from a list of measured and predicted phases of these elements, in the same method. Most of those were relaxed by a learned potential and then loosely by DFT, which in a few left the potential's cell as it was.", "The energies of the metals with a U, and of O₂, F₂ and Cl₂, each have a shift that is fitted to measured formation enthalpies.", "The formation energy leaves out zero-point energy, which matters with so much hydrogen.", "A label such as Ni1 counts that element's sites, in the structure's order.", "The formation energy is relative to Ni's fitted energy, H₂ molecules, black P (measured enthalpies usually start from red P or else from white P, which lies higher) and O₂'s fitted energy.", "Our list of phases has no other structure of this formula, so none was compared.", "Its gap is called direct or indirect in the zone of the magnetic cell, which is twice as large as the crystal's primitive cell and folds its bands.", "In our tests on oxides of divalent Mn or Ni, the gap in r²SCAN with a U was mostly too narrow, by up to 1.8 eV.", "r²SCAN+U+rVV10 can choose the wrong magnetic order, or give one to a crystal that really has none."], "values": {"formation_energy_eV_per_atom": -1.43, "energy_above_hull_meV_per_atom": 0, "band_gap_eV": 4.34, "gap_is_direct": true, "least_direct_gap_eV": 4.34, "density_g_per_cm3": 2.99, "volume_Å3_per_atom": 7.67, "magnetic_order": "antiferromagnetic", "kind_of_order_is_decided_in_this_method": true, "net_moment_μB_per_formula_unit": 0.0, "dimensions_of_bonding": 2, "is_polar": false, "nearest_neighbours_Å": {"H–O": 0.98, "P–O": 1.54, "Ni–O": 2.02}, "neighbours": {"Ni1 and Ni2": "6 O at 2.02 to 2.10 Å [NiO₆ octahedron, angles 86 to 93°]", "H1 and H3": "1 O at 0.98 Å, facing 1 O at 1.80 to 1.82 Å (O–H···O 158 to 168°)", "H2 and H4": "1 O at 0.99 Å, facing 1 O at 1.68 to 1.74 Å (O–H···O 158 to 167°)", "P": "4 O (3 at 1.54 and 1 at 1.56 Å)", "O1 and O5": "1 P at 1.54 to 1.56 Å and 1 Ni at 2.02 to 2.09 Å (P–O–Ni 123°)", "O2": "1 P at 1.54 Å and 2 Ni at 2.05 Å", "O3 and O4": "2 H at 0.98 to 0.99 Å (105 to 108° apart) and 1 Ni at 2.05 to 2.10 Å"}, "shortest_distances_of_other_pairs_Å": {"Ni–Ni": 2.91}, "lowest_mixture_of_other_formulas": [{"formula": "Ni3(PO4)2·4H2O", "space_group": "P2_1/c", "share_of_atoms": 0.676, "formation_energy_eV_per_atom": -1.58, "structure_is_by_analogy": true}, {"formula": "H2O", "space_group": "R-3", "share_of_atoms": 0.324, "formation_energy_eV_per_atom": -1.085, "structure_is_from": "the Materials Project"}], "energy_above_that_mixture_meV_per_atom": -11}, "measured": ["Measured at 298 K: a = 9.963 Å, b = 13.225 Å, c = 4.641 Å and β = 104.73° (Acta Crystallographica E, 2007; COD 2216998). The relaxed volume is 4.0% smaller. In the measured cell, the relaxed fractional coordinates put every atom but H within 0.07 Å of its measured place, and every H within 0.24 Å. A measured place of H is often rough, above all where it was found with X-rays, which hardly see H and put it too near the atom that it is bonded to.", "Measured: density 2.85 g/cm³ (arupite, calculated from X-ray cell).", "Measured: density 2.85 g/cm³.", "Measured: volume 7.99 Å³/atom (298 K, diffraction)."], "structure": {"cell": {"a": 9.88, "b": 12.878, "c": 4.61, "beta": 104.67}, "sites": [["Ni", "2a", 0, 0, 0], ["Ni", "4g", 0, 0.3871, 0], ["H", "8j", 0.0365, 0.2162, 0.2765], ["H", "8j", 0.1248, 0.0824, 0.6389], ["H", "8j", 0.1287, 0.3018, 0.4839], ["H", "8j", 0.1887, 0.1298, 0.9592], ["P", "4i", 0.3141, 0, 0.3841], ["O", "4i", 0.1557, 0, 0.3818], ["O", "4i", 0.3967, 0, 0.7154], ["O", "8j", 0.0985, 0.1166, 0.8102], ["O", "8j", 0.1031, 0.2727, 0.2798], ["O", "8j", 0.1572, 0.3995, 0.7724]], "relaxed_in": "r²SCAN+U+rVV10 (U = 2.4 eV on Ni)", "before_relaxation": {"source": "a measured one from the Crystallography Open Database", "space_group": "C2/m", "cell": {"a": 9.963, "b": 13.225, "c": 4.641, "beta": 104.73}, "sites": [["Ni", "2a", 0, 0, 0], ["Ni", "4g", 0, 0.39, 0], ["H", "8j", 0.056, 0.2241, 0.2685], ["H", "8j", 0.1208, 0.089, 0.6618], ["H", "8j", 0.1247, 0.2946, 0.4602], ["H", "8j", 0.1722, 0.1344, 0.9293], ["P", "4i", 0.3147, 0, 0.3839], ["O", "4i", 0.1572, 0, 0.3771], ["O", "4i", 0.3954, 0, 0.7141], ["O", "8j", 0.0974, 0.1142, 0.8104], ["O", "8j", 0.1036, 0.2778, 0.2774], ["O", "8j", 0.1554, 0.4025, 0.7706]]}}, "notes_on_the_results": {"notes": ["DFT reaches this structure both by itself and after a learned potential has taken the relaxation's first steps. No distortion of lower symmetry was looked for, except any that an order of spins or orbitals brings, so the crystal may be unstable against one.", "Through its 6 O, Ni1 shares corners with 2 P. Through its 6 O, Ni2 shares an edge with 1 Ni, and corners with 4 P. Through its 4 O, P shares corners with 5 Ni.", "The strongest bonds, judged by their lengths, form layers, and the shortest contact between those is H–O at 1.82 Å. Between atoms other than H it is O–O at 2.79 Å.", "The relaxed crystal is itself among the listed phases, one from the Materials Project, and the Materials Project or the COD lists a sample in its space group.", "Occupations of the d shells' natural orbitals, out of 1 for each spin, with U = 2.4 eV on Ni: Ni1, majority 1.00 × 5 and minority 1.00 × 3, 0.14, 0.12; Ni2, majority 1.00 × 5 and minority 1.00 × 3, 0.13, 0.12."]}, "run_times": {"relaxation_and_ground_state": ["The learned potential PET-OMat, first guess at the structure, which DFT may not use (37 atoms): 15 s on 4 vCPUs (AMD EPYC).", "r²SCAN+U+rVV10 single point, 19 runs: from 7 s (37 atoms, 36 k-points, spin-polarised, light settings) to 21 s (74 atoms, 24 k-points, spin-polarised, light settings) on 16 vCPUs (AMD EPYC), summing to 3.8 min.", "r²SCAN+U+rVV10 relaxation, 6 runs (spin-polarised): from 17 s (37 atoms, 24 k-points, 9 steps) to 39 s (74 atoms, 80 k-points, 2 steps) on 16 vCPUs (AMD EPYC), summing to 3.0 min.", "r²SCAN+U+rVV10 single point with band energies, 3 runs (74 atoms, 80 k-points, spin-polarised): from 46 s (bands at 20 k-points) to 98 s (bands at 61 k-points) on 16 vCPUs (AMD EPYC), summing to 3.6 min.", "Together these used 2.8 vCPU-hours."]}}